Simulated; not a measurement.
{"formula": "ScGa7N8", "space_group": "Cm", "property": "point defect", "of": {"defect": "Eu on Sc's site"}, "method": {"name": "HSE06 supercell at one k-point, with the atoms relaxed from where r²SCAN left them after a search in PBEsol, and corrected for its size, with r²SCAN's changes of energy in a larger supercell of 128 atoms", "program": "VASP 6.6.1, with our DFT code for the band gap and the permittivities, and pydefect 0.10.1 for the correction", "known_error": "Levels of a 4f shell weren't checked against measurement, but in r²SCAN Eu's lay 1.1 and 2.9 eV nearer the valence band, in two crystals, than an empirical model of spectra puts them; those tests had no larger supercell and no relaxation in the hybrid."}, "notes": ["Charges from +2 to −2 were calculated, in a supercell of 64 atoms whose images lie 10.0 Å apart. There, at one mean-value k-point, away from Γ, VASP relaxed 23 defect structures with PBEsol, and then, with r²SCAN, the best at each charge that the defect held. A relaxation stops, often at its first step in the second functional, once it is predicted to gain under 4 meV more in the first or 8 meV in the second, and that gain is counted. One that runs out of steps may have up to 50 meV left. The size correction (after Kumagai and Oba) uses a static permittivity of 10.1 to 11.2 by axis.", "Each charge's spin was set by Hund's rule. An electron that might trap itself beside it wasn't sought. Only the nearest neighbours are listed, so longer bonds may be left out.", "The remaining notes are on the crystal's structure and ground state.", "The gap in r²SCAN is typically 20 to 30% too narrow, by our tests."], "caution": "Some of these results are doubtful; see the notes after them.", "values": {"host_band_gap_eV": 3.38, "stable_charges": [1, 0], "transition_levels": [{"charges": "+1/0", "above_valence_band_eV": 0.01, "below_conduction_band_eV": 3.38}]}, "structure": {"cell": {"a": 10.434, "b": 6.445, "c": 7.64, "beta": 133}, "sites": [["Sc", "2a", 0, 0, 0], ["Ga", "2a", 0.0884, 0, 0.6671], ["Ga", "2a", 0.504, 0, 0.0043], ["Ga", "2a", 0.5812, 0, 0.6645], ["Ga", "4b", 0.2518, 0.2526, 0.5012], ["Ga", "4b", 0.338, 0.248, 0.1709], ["N", "2a", 0.1984, 0, 0.9997], ["N", "2a", 0.2771, 0, 0.6679], ["N", "2a", 0.6937, 0, 0.0023], ["N", "2a", 0.7623, 0, 0.6538], ["N", "4b", 0.027, 0.2599, 0.1763], ["N", "4b", 0.4406, 0.2518, 0.5021]], "relaxed_in": "r²SCAN", "starting_structure": "an ordered model of a disordered alloy, made by putting other elements into a structure from the Materials Project or the Crystallography Open Database and relaxing it with the learned potential PET-OMat"}, "ground_state": {"method": "r²SCAN", "program": "our DFT code", "energy_above_hull_meV_per_atom": 71, "magnetic_order": "none"}, "notes_on_the_results": {"notes": ["VASP then relaxed the perfect cell and five of the defect's structures in HSE06, on the same lattice. The perfect cell's atoms moved by up to 0.01 Å, which gained 0.00 eV, and the defect's structures were given the same moves beforehand. The valence-band top is the perfect cell's highest level, moved by r²SCAN's step from its k-point to the true top, and the gap of 3.4 eV is HSE06's by our DFT code.", "With r²SCAN, VASP also relaxed the states that are stable or nearly so in a larger supercell, of 128 atoms whose images lie 12.3 Å apart, and corrected them likewise. That changed their energies by −0.03 eV at +1, −0.17 eV at 0 and −0.02 eV at −1. HSE06 wasn't run in that cell, and its energies at those charges are given the same changes. A still larger cell might move a level by up to as much again, either way.", "As the Fermi level rises through the gap, the defect's charge goes from +1 to 0. (+1/0) lies 0.01 eV above the valence-band top and 3.38 eV below the conduction-band bottom. No negative state was found to be stable in the gap (though the crossing (0/−1) lies only 0.10 eV inside the conduction band).", "Counting from the valence-band top, the study from r²SCAN's energies, in the same gap, has (+1/0) at 0.56 eV; (0/−1) at 2.87 eV.", "At a charge of 0, with six unpaired electrons and 99% of the atoms' spin on one Eu, it has 4 N at 2.19 to 2.23 Å, where Sc had 4 N at 2.04 to 2.07 Å. At a charge of +1, with five unpaired electrons and 87% of the atoms' spin on one Eu, it has 4 N at 2.18 to 2.26 Å, where Sc had 4 N at 2.04 to 2.07 Å.", "In HSE06 some of the charge is in a band at a charge of −2, so that state is left out.", "The defect's own relaxation in HSE06 gained 0.12 eV at +2, 0.01 eV at +1, 0.02 eV at 0 and 0.01 eV at −1.", "Where Eu has a partly filled d or f shell, its levels are less sure, since its starting structures and spins are r²SCAN's, and a hybrid too can misplace such a shell. Spin–orbit coupling is left out, though it is strong in the f shell of Eu.", "The level (+1/0) lies so near the valence-band top that the charge +1 may not be stable. HSE06 often makes so wide a gap too narrow, by a few tenths of an eV or, in the widest, by over 2 eV, so levels may lie further from one edge or both than is given, and one just inside the true gap may be missed."]}, "run_times": {"this_property": ["Our DFT code, r²SCAN single point (16 atoms, 45 k-points): 11 s on 4 vCPUs (Intel Xeon 6975P-C).", "Our DFT code, HSE06 single point with band energies (16 atoms, 45 k-points, bands at 5 k-points): 92 s on 16 vCPUs (AMD EPYC).", "Our DFT code, r²SCAN single point with band energies (16 atoms, 100 k-points, bands at 4 k-points): 21 s on 4 vCPUs (AMD EPYC).", "Our DFT code, r²SCAN DFPT Γ-point phonons, permittivity and Born charges with their ground state (16 atoms, 96 k-points, further k-points of its own for the field's response): 2.6 min on 4 vCPUs (AMD EPYC 9R45).", "pydefect, finite-size charge corrections, 32 runs: 1 to 4 s each on 4 vCPUs, summing to 73 s.", "Its runs, timed or not, include those on the perfect crystal, and the semilocal search for the defect's structures."]}}